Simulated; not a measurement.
{"formula": "Sr2PdPt", "space_group": "P4/mmm", "property": "Bader charges", "method": {"name": "r²SCAN, with Bader's analysis of the density", "program": "our DFT code", "known_error": "In our tests on over 100 crystals, our DFT code's and VASP's mean charges of an element differed by 0.01 e in the median, and by about 0.3 e at most, in perchlorates, where our DFT code's match a calculation with all the electrons."}, "notes": ["A Bader charge is not an oxidation state: in a salt it's usually smaller, and in an alloy it also counts how the atoms share the space.", "Our own script averages the atoms' charges, and gives any maximum of the density on a bond between two like atoms of a non-metal or metalloid to those atoms.", "Electrons between the atoms, as in an electride, count as an atom's unless the density has a maximum there.", "The values leave out spin–orbit coupling."], "structure": {"cell": {"a": 3.681, "c": 7.368}, "sites": [["Sr", "2g", 0, 0, 0.256], ["Pd", "1c", 0.5, 0.5, 0], ["Pt", "1d", 0.5, 0.5, 0.5]], "relaxed_in": "r²SCAN", "starting_structure": "a calculated one from the Alexandria database"}, "values": {"mean_charges_e": {"Sr": 1.33, "Pd": -1.21, "Pt": -1.45}, "mean_basin_volumes_Å3": {"Sr": 18.3, "Pd": 31.1, "Pt": 32.1}}, "ground_state": {"method": "r²SCAN", "program": "our DFT code", "energy_above_hull_meV_per_atom": 83, "magnetic_order": "none"}, "notes_on_the_results": {"notes": ["The remaining notes are on the crystal's structure and ground state.", "Another structure of this formula, one from Alexandria in space group P2_1/m, lies 76 meV per atom below the crystal."]}, "run_times": {"this_property": ["Our DFT code, r²SCAN single point with Bader charges (4 atoms, 2,028 k-points): 26 s on 4 vCPUs (Intel Xeon)."]}}